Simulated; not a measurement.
{"formula": "TlNdS2", "space_group": "R-3m", "property": "point defect", "of": {"defect": "interstitial S"}, "method": {"name": "HSE06 supercell at one k-point, with the atoms held where r²SCAN+rVV10 left them after a search in PBEsol, and corrected for its size", "program": "VASP 6.6.1, with our DFT code for the band gap and the permittivities, and pydefect 0.10.1 for the correction"}, "notes": ["Charges from 0 to −2 were calculated, in a supercell of 48 atoms whose images lie 11.4 Å apart. There, at one mean-value k-point, away from Γ, VASP relaxed nine defect structures with PBEsol, and then, with r²SCAN+rVV10, the best at each charge that the defect held. A relaxation stops, often at its first step in the second functional, once it is predicted to gain under 4 meV more in the first or 8 meV in the second, and that gain is counted. One that runs out of steps may have up to 50 meV left. The size correction (after Kumagai and Oba) uses a static permittivity of 20 to 27 by axis.", "Only its likeliest places were calculated, so a lower one may have been missed. Only the nearest neighbours are listed, so longer bonds may be left out.", "The remaining notes are on the crystal's structure and ground state.", "Nd is calculated as trivalent, with its 4f electrons held in the core, so their moment and levels are left out. Its PAW file is pslibrary's, regenerated with an added f projector that was set by agreement with VASP.", "The gap in r²SCAN+rVV10 is typically 20 to 30% too narrow, by our tests.", "The ground state's values with spin–orbit coupling are our DFT code's without it, plus the changes that VASP finds in r²SCAN, since our DFT code can't add it with our PAW files that hold 4f electrons in the core."], "values": {"host_band_gap_eV": 2.16, "stable_charges": [0, -2], "further_charges_may_be_stable": true, "transition_levels": [{"charges": "0/-2", "above_valence_band_eV": 1.26, "below_conduction_band_eV": 0.9}]}, "structure": {"cell": {"a": 4.145, "c": 22.288}, "sites": [["Tl", "3a", 0, 0, 0], ["Nd", "3b", 0, 0, 0.5], ["S", "6c", 0, 0, 0.2358]], "relaxed_in": "r²SCAN+rVV10", "starting_structure": "a calculated one from the Materials Project"}, "ground_state": {"method": "r²SCAN+rVV10", "program": "our DFT code", "energy_above_hull_meV_per_atom": 0, "magnetic_order_without_4f_moments": "none"}, "notes_on_the_results": {"notes": ["VASP then ran HSE06 on four of the defect's structures and on the perfect cell, with the atoms held. Those are the states that were stable in r²SCAN or might become so, and the hybrid hasn't tested any other charge. The valence-band top is the perfect cell's highest level, moved by r²SCAN's step from its k-point to the true top, and the gap of 2.2 eV is HSE06's by our DFT code. These values leave out spin–orbit coupling, which hardly changes the ground state's gap. The 4f electrons of Nd are held in the core, so any band edge, level or trapping that they would bring is left out.", "As the Fermi level rises through the gap, the defect's charge goes from 0 to −2. (0/−2) lies 1.26 eV above the valence-band top and 0.90 eV below the conduction-band bottom. It takes more than one electron at once (negative U), and there the charge −1 lies 0.29 eV higher. No positive state was found to be stable in the gap.", "Counting from the valence-band top, the study from r²SCAN+rVV10's energies, in the same gap, has (0/−2) at 1.17 eV.", "At a charge of −2, it has 3 Tl at 2.73 Å, 1 Nd at 2.74 Å and 4 S at 3.11 to 3.19 Å. At a charge of 0, it has 1 S at 2.08 Å, and one S atom has moved 1.1 Å away from it.", "No run was made at a positive charge, since the search stops where PBEsol shows no level of the defect's own for more holes, so such a state isn't ruled out."], "on_the_method": {"known_error": "This sort of defect wasn't checked systematically, but donors' levels deeper than 0.1 eV were 0.3 eV from measured ones on average, and anion vacancies' 0.5 eV."}}, "run_times": {"this_property": ["Our DFT code, r²SCAN single point, 2 runs (4 atoms): 5 s (100 k-points) and 6 s (392 k-points) on 4 vCPUs (AMD EPYC).", "Our DFT code, r²SCAN single point with band energies, 3 runs (4 atoms): from 6 s (100 k-points, bands at 42 k-points) to 8 s (100 k-points, bands at 68 k-points) on 4 vCPUs (AMD EPYC), summing to 20 s.", "Our DFT code, HSE06 single point with band energies, 2 runs (4 atoms, 100 k-points): 2.1 min (bands at 1 k-point) and 2.5 min (bands at 3 k-points) on 16 vCPUs (AMD EPYC).", "Our DFT code, r²SCAN DFPT Γ-point phonons, permittivity and Born charges with their ground state (4 atoms, 196 k-points, 256-point k-mesh for the field's response in a reduced basis, 1,920-point k-mesh for the sum of the electric susceptibility): 4.1 min on 4 vCPUs (AMD EPYC).", "pydefect, finite-size charge corrections, 18 runs: 2 to 3 s each on 4 vCPUs, summing to 43 s.", "Its runs, timed or not, include those on the perfect crystal, and the semilocal search for the defect's structures."]}}